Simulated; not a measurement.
{"formula": "LuAg2", "space_group": "I4/mmm", "property": "relaxed structure and ground state", "method": {"name": "LDA", "program": "dft", "in_general": "The crystal is relaxed with density functional theory in a plane-wave PAW code, using LDA, the local density approximation, with spin. DFT starts from a learned potential's guess (PET-MAD or PET-OMat) where that lies near the starting structure, and from the starting structure too where the guess goes far. A few collinear magnetic orders are tried wherever a moment survives, and the relaxation keeps the starting symmetry unless such an order lowers it. All this is at 0 K, for perfectly ordered crystals, without zero-point energy, spin–orbit coupling, a Hubbard U or long-range dispersion forces.", "caveats": ["Its PAW files were made for PBE, and in tests two programs' LDA formation energies typically differed by 0.01 eV per atom, and by 0.02 in oxides."]}, "structure": {"cell": {"a": 3.558, "c": 8.878}, "sites": [["Lu", "2a", 0, 0, 0], ["Ag", "4e", 0, 0, 0.3306]], "relaxed_in": "LDA", "starting_structure": "a calculated one from the Materials Project", "before_relaxation": {"space_group": "I4/mmm", "cell": {"a": 3.638, "c": 9.055}, "sites": [["Lu", "2a", 0, 0, 0], ["Ag", "4e", 0, 0, 0.3316]]}}, "values": {"volume_Å3_per_atom": 18.73, "density_g_per_cm3": 11.54, "formation_energy_eV_per_atom": -0.363, "band_gap_eV": 0.0, "magnetic_order": "none"}, "notes_on_the_results": {"notes": ["Relaxed LuAg₂: space group I4/mmm, 3 atoms in the primitive cell, 18.73 Å³ per atom, 11.54 g/cm³", "Neighbours: Lu has 10 Ag at 2.93 Å and 4 Lu at 3.56 Å. Ag has 5 Ag (4 at 2.89 and 1 at 3.01 Å) and 5 Lu at 2.93 Å.", "Formation energy: −0.363 eV per atom, from hcp Lu (space group P6_3/mmc) and fcc Ag (space group Fm-3m).", "Magnetism: no moments. No lower state came from starting with parallel spins.", "Band gap (LDA): none, so it is a metal. The density of states at the Fermi level, averaged over about 0.1 eV, is 0.33 per eV per atom."]}, "run_times": {"this_calculation": ["LDA single point, 4 runs (3 atoms): from 5 s (147 k-points, spin-polarised) to 8 s (576 k-points, spin-polarised, light settings) on 4 vCPUs, summing to 24 s.", "LDA relaxation, 2 runs (3 atoms, 6 steps): 9 s (864 k-points) and 25 s (4,000 k-points) on 4 vCPUs.", "LDA single point with band energies (3 atoms, 864 k-points, bands at 336 k-points): 8 s on 4 vCPUs (AMD EPYC).", "Together these used 4.4 vCPU-minutes."]}}